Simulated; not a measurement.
{"title": "Rh dissolved in IrO₂", "series": ["Guests in IrO₂, between the sites", "Guests in IrO₂, on the Ir site", "Guests in IrO₂, on the O site", "Rh in conducting borides, oxides and phosphides, between the sites", "Rh in conducting borides, oxides and phosphides, on a metal's site", "Rh in conducting borides, oxides and phosphides, on a non-metal's site"], "method": "Plane-wave PAW DFT in our DFT code, in a neutral periodic cell of the ideal crystal, of fixed size, at 0 K, with no zero-point energy or spin–orbit coupling. The learned potentials PET-MAD-S 1.6 and PET-OMat-S 1.0 proposed starting structures, and give none of the values. r²SCAN relaxed them with quicker settings: a 2×2×2 k-mesh, a smearing of 0.2 eV, coarser grids, larger cores for a host's late metals, and plane waves that fade out around 390 eV. r²SCAN's energies are single points at those structures, on a 5×5×5 mesh (interpolated from a coarser one) with that cutoff at 570 eV and a search for lower electronic and magnetic states, and are extrapolated from a smearing of 0.1 eV to none. PBEsol, RPBE and optB86b-vdW gave single points on the coarse mesh, with spin only where r²SCAN has moments and with those structures stretched to each one's own lattice, and take r²SCAN's correction for the mesh.", "definitions": "A solution energy is that of putting one guest atom in the crystal, and is positive where that costs energy. The guest comes from face-centred cubic Rh. A removed host atom goes to a reservoir at either of two limits. Each is where the host meets that pure element (face-centred cubic Ir; O₂ gas) or, if that comes first, where the other element's vacancies cost nothing. Each method has its own limits, which are named as in r²SCAN. These are outer bounds, which ignore antisites, the host's other compounds and any that the guest would form. A relaxation volume is by how much the defect would swell the crystal at a fixed shape (which the bulk modulus also assumes), from the cell's pressure. The strain energy is roughly what that swelling would take off the solution energy, and hasn't been taken off. A route's highest saddle includes the making of any vacancy, and so is its activation energy in equilibrium, along its easiest direction. Routes and sites that aren't listed aren't compared, and may be lower.", "known_errors": "These solution energies haven't been checked against measurements. Interstitials' barriers in compounds haven't been checked against measurements. In compounds, activation energies were on average 51% off the measured ones, and 9 of 10 were too high. That misses our mark for the values. In tests, a final mesh 1.6 times as dense moved 9 solution energies by 0.03 eV on average (0.9% of their size, and 0.06 eV at most). Cells of twice the size moved 15 solution energies by 0.05 eV on average (1.4% of their size, and 0.19 eV at most). VASP in our DFT code's place moved 9 solution energies by 0.01 eV on average (0.3% of their size, and 0.03 eV at most).", "host": {"name": "IrO₂", "structure": "rutile", "space_group": "P4_2/mnm (136)", "r²SCAN lattice constants, Å": [4.488, 4.488, 3.161], "r²SCAN bulk modulus, GPa": 305, "supercell": "144 sites, at least 12.69 Å from their images", "formation energy, eV per atom": {"r²SCAN": -0.95, "PBEsol": -0.88, "RPBE": -0.61, "optB86b-vdW": -0.95}, "r²SCAN mean Bader charges, e": {"Ir": 1.86, "O": -0.93}, "r²SCAN chemical potentials, in eV from the pure elements'": {"Ir-rich": {"Ir": 0.0, "O": -1.43}, "O-rich": {"Ir": -2.86, "O": 0.0}}}, "sites": {"on the Ir site": {"solution energy, eV": {"against pure Ir": {"r²SCAN": -0.22, "PBEsol": -0.21, "RPBE": -0.23, "optB86b-vdW": -0.2}, "Ir-rich": {"r²SCAN": -0.22, "PBEsol": -0.21, "RPBE": -0.23, "optB86b-vdW": -0.2}, "O-rich": {"r²SCAN": -3.08, "PBEsol": -2.86, "RPBE": -2.05, "optB86b-vdW": -3.04}}, "agreement": "r²SCAN, PBEsol, RPBE and optB86b-vdW put its value against pure Ir from -0.23 to -0.20 eV, a spread of 14% of r²SCAN's value.", "in r²SCAN": {"guest's nearest atoms' distances, Å": {"O": [1.98, 1.98, 2.0, 2.0, 2.0, 2.0]}, "guest's Bader charge, e": 1.6, "guest's Bader volume, Å³": 11.2, "guest's moment, μB": 0.0, "relaxation volume, Å³": -0.8, "those distances in the perfect crystal, Å": {"O": [1.96, 1.96, 1.99, 1.99, 1.99, 1.99]}, "guest's distance from the site, Å": 0.0, "largest move of a host atom, Å": 0.02, "strain energy of the fixed cell, eV": 0.0, "atoms around the guest (x y z from it, Å)": "O 1.40 1.40 0.00; O -1.40 -1.40 0.00; O 0.86 -0.86 -1.58; O 0.86 -0.86 1.58; O -0.87 0.87 -1.58; O -0.87 0.87 1.58; Ir 0.00 0.00 -3.15; Ir 0.00 0.00 3.15; O 3.10 -1.38 0.00; O 1.38 -3.10 0.00; O -3.10 1.39 0.00; O -1.39 3.11 0.00"}}, "on the O site": {"solution energy, eV": {"against pure O": {"r²SCAN": 6.39, "PBEsol": 6.52, "RPBE": 5.65, "optB86b-vdW": 6.4}, "Ir-rich": {"r²SCAN": 4.96, "PBEsol": 5.19, "RPBE": 4.73, "optB86b-vdW": 4.98}, "O-rich": {"r²SCAN": 6.39, "PBEsol": 6.52, "RPBE": 5.65, "optB86b-vdW": 6.4}}, "agreement": "r²SCAN, PBEsol, RPBE and optB86b-vdW put its value against pure O from 5.65 to 6.52 eV, a spread of 14% of r²SCAN's value.", "in r²SCAN": {"guest's nearest atoms' distances, Å": {"Ir": [2.24, 2.36, 2.36, 2.73], "O": [2.25, 2.48, 2.48, 2.49, 2.49, 2.78]}, "guest's Bader charge, e": 0.46, "guest's Bader volume, Å³": 13.7, "guest's moment, μB": 0.78, "relaxation volume, Å³": 11.1, "those distances in the perfect crystal, Å": {"Ir": [1.96, 1.99, 1.99], "O": [2.43]}, "guest's distance from the site, Å": 0.95, "largest move of a host atom, Å": 0.22, "strain energy of the fixed cell, eV": 0.08, "atoms around the guest (x y z from it, Å)": "Ir -0.66 -2.14 0.00; O -1.93 1.16 0.00; Ir 1.69 0.34 1.60; Ir 1.69 0.34 -1.60; O -1.51 -1.15 1.59; O -1.51 -1.15 -1.59; O 0.36 1.85 1.62; O 0.36 1.85 -1.62; Ir -0.57 2.67 0.00; O 2.54 1.14 0.00; O 0.25 -2.85 1.58; O 0.25 -2.85 -1.58; Ir -2.86 0.31 1.59; Ir -2.86 0.31 -1.59; O 0.79 -0.53 3.17; O 0.79 -0.53 -3.17"}}, "added, as an interstitial": {"solution energy, eV": {"r²SCAN": 4.92, "PBEsol": 5.16, "RPBE": 4.98, "optB86b-vdW": 4.99}, "agreement": "r²SCAN, PBEsol, RPBE and optB86b-vdW put it from 4.92 to 5.16 eV, a spread of 5% of r²SCAN's value.", "in r²SCAN": {"form": "The guest lies off the sites, 1.81 Å from the nearest.", "guest's nearest atoms' distances, Å": {"O": [2.03, 2.03, 2.04, 2.04], "Ir": [2.49, 2.49, 2.49, 2.49]}, "guest's Bader charge, e": 0.89, "guest's Bader volume, Å³": 11.7, "guest's moment, μB": 0.0, "relaxation volume, Å³": 13.6, "atoms around the guest (x y z from it, Å)": "O 1.55 -1.00 0.87; O -1.55 1.00 0.87; O -1.00 -1.55 -0.86; O 1.00 1.55 -0.86; Ir -2.35 0.04 -0.83; Ir 2.35 -0.04 -0.83; Ir -0.04 -2.35 0.83; Ir 0.04 2.35 0.83; O -1.41 0.91 -2.40; O 1.41 -0.91 -2.40; O -0.91 -1.41 2.40; O 0.91 1.41 2.40; Ir -0.01 -2.30 -2.40; Ir 0.01 2.30 -2.40; Ir -2.30 0.01 2.40; Ir 2.30 -0.01 2.40; O -3.15 -0.84 0.79; O 0.84 -3.15 -0.79; O 3.15 0.84 0.79; O -0.84 3.15 -0.79", "strain energy of the fixed cell, eV": 0.11}}}, "compared": {"Ir-rich": {"lowest of these sites": {"r²SCAN": "Ir site", "PBEsol": "Ir site", "RPBE": "Ir site", "optB86b-vdW": "Ir site"}, "each route's highest saddle over the guest on its lowest site, eV": {"as an interstitial": {"r²SCAN": 5.28, "PBEsol": 5.55, "RPBE": 5.4, "optB86b-vdW": 5.37}, "by Ir vacancies": {"r²SCAN": 8.46, "PBEsol": 7.49, "RPBE": 6.1, "optB86b-vdW": 7.44}}, "lowest of these routes": {"r²SCAN": "as an interstitial", "PBEsol": "as an interstitial", "RPBE": "as an interstitial", "optB86b-vdW": "as an interstitial"}}, "O-rich": {"lowest of these sites": {"r²SCAN": "Ir site", "PBEsol": "Ir site", "RPBE": "Ir site", "optB86b-vdW": "Ir site"}, "each route's highest saddle over the guest on its lowest site, eV": {"as an interstitial": {"r²SCAN": 8.14, "PBEsol": 8.21, "RPBE": 7.22, "optB86b-vdW": 8.21}, "by Ir vacancies": {"r²SCAN": 5.61, "PBEsol": 4.83, "RPBE": 4.28, "optB86b-vdW": 4.61}}, "lowest of these routes": {"r²SCAN": "by Ir vacancies", "PBEsol": "by Ir vacancies", "RPBE": "by Ir vacancies", "optB86b-vdW": "by Ir vacancies"}}}, "run_times": ["r²SCAN relaxation of the perfect supercell, in our DFT code (144 atoms): 59 s on 16 vCPUs (AMD EPYC).", "r²SCAN single points at the full cutoff, on the fine mesh with a search for lower electronic states, and on the coarse mesh, in our DFT code (144 atoms): 539 s on 32 vCPUs (AMD EPYC).", "single points in PBEsol, RPBE, optB86b-vdW, in our DFT code (144 atoms): 159 s on 8 vCPUs (AMD EPYC).", "relaxations of a reference crystal or molecule in each functional, in our DFT code, 8 runs (1 to 6 atoms): 8 to 71 s each on 8 vCPUs (AMD EPYC, Intel Xeon).", "a search for single sites' forms with the learned potential PET-MAD-S 1.6, which only proposes structures, 2 runs (144 atoms): 157 to 196 s each on 4 vCPUs (AMD EPYC).", "r²SCAN relaxations of one site, in our DFT code, 2 runs (144 atoms): 247 to 456 s each on 8 vCPUs (AMD EPYC 9755).", "r²SCAN single points at the full cutoff, on the fine mesh with a search for lower electronic states, and on the coarse mesh, in our DFT code, 5 runs (144 to 145 atoms): 51 to 90 s each on one H100.", "single points in PBEsol, RPBE, optB86b-vdW, in our DFT code, 3 runs (144 to 145 atoms): 14 to 121 s each on one H100.", "a search for forms and paths with the learned potential PET-MAD-S 1.6, which only proposes structures (145 atoms): 672 s on 8 vCPUs (Intel Xeon).", "a stretch of the search for the lowest path, which is many r²SCAN relaxations and elastic bands, in our DFT code (145 atoms): 397 s on one H100."]}